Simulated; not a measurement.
{"formula": "V4OF11", "space_group": "P1", "property": "electric field gradients and quadrupole couplings", "method": {"name": "r²SCAN+U (U = 1 eV on V)", "program": "dft", "known_error": "In our tests on 74 crystals, none a known magnet or with a U, 83 quadrupole couplings lay typically 10% from the measured ones, but small ones can be far off, and in four salts with nearly degenerate d orbitals Fe's Mössbauer splittings were mostly 1.6 to 3 times too large."}, "notes": ["The gradients are for atoms at rest. Vzz is the tensor's principal value of largest size. A coupling is the size of eQVzz/h, for the isotope's tabulated quadrupole moment Q (Stone, IAEA, INDC(NDS)-0833, 2021). A site's number counts its element's sites in the structure's order.", "The gradients are those of the magnetic state, whose order, uneven filling of the orbitals or slight distortion can give a site a gradient or an asymmetry that the structure's symmetry forbids. Where it makes a site's atoms differ, the largest is given. An NQR line leaves out the hyperfine field of that order, which would split it.", "The remaining notes are on the crystal's structure and ground state.", "In our tests on five chlorides and bromides, the gap in r²SCAN with a U was up to 1.5 eV too narrow. We have tested no fluoride, whose gap may be several eV too narrow.", "r²SCAN+U can choose the wrong magnetic order, or give one to a crystal that really has none."], "caution": "The crystal's structure or ground state is in some doubt; see the notes after the results.", "values": {"sites": {"V1": {"Vzz_1e21_V_per_m2": -8.84, "asymmetry": 0.29, "Vzz_axis": "at 75° to its shortest bond (to F)", "isotope": "51V", "quadrupole_coupling_size_MHz": 11.1, "highest_NQR_line_MHz": 2.36}, "V2": {"Vzz_1e21_V_per_m2": -8.22, "asymmetry": 0.58, "Vzz_axis": "at 79° to its shortest bond (to F)", "isotope": "51V", "quadrupole_coupling_size_MHz": 10.3, "highest_NQR_line_MHz": 2.14}, "V3": {"Vzz_1e21_V_per_m2": -9.99, "asymmetry": 0.23, "Vzz_axis": "at 83° to its shortest bond (to F)", "isotope": "51V", "quadrupole_coupling_size_MHz": 12.6, "highest_NQR_line_MHz": 2.68}, "V4": {"Vzz_1e21_V_per_m2": -1.57, "asymmetry": 0.19, "Vzz_axis": "along c", "isotope": "51V", "quadrupole_coupling_size_MHz": 1.97, "highest_NQR_line_MHz": 0.422}, "O": {"Vzz_1e21_V_per_m2": -0.72, "asymmetry": 0.69, "isotope": "17O", "quadrupole_coupling_size_MHz": 0.444, "highest_NQR_line_MHz": 0.124}, "F1": {"Vzz_1e21_V_per_m2": 9.58, "asymmetry": 0.21}, "F2": {"Vzz_1e21_V_per_m2": 11.0, "asymmetry": 0.17}, "F3": {"Vzz_1e21_V_per_m2": 10.1, "asymmetry": 0.21}, "F4": {"Vzz_1e21_V_per_m2": 11.1, "asymmetry": 0.22}, "F5": {"Vzz_1e21_V_per_m2": 9.92, "asymmetry": 0.21}, "F6": {"Vzz_1e21_V_per_m2": 9.74, "asymmetry": 0.11}, "F7": {"Vzz_1e21_V_per_m2": 9.69, "asymmetry": 0.19}, "F8": {"Vzz_1e21_V_per_m2": 10.3, "asymmetry": 0.18}, "F9": {"Vzz_1e21_V_per_m2": 10.5, "asymmetry": 0.04}, "F10": {"Vzz_1e21_V_per_m2": 10.1, "asymmetry": 0.22}, "F11": {"Vzz_1e21_V_per_m2": 9.42, "asymmetry": 0.22}}}, "structure": {"cell": {"a": 5.106, "b": 5.336, "c": 7.325, "alpha": 85.84, "beta": 89.45, "gamma": 89.97}, "sites": [["V", "1a", 0, 0, 0], ["V", "1a", 0.0016, 0.0005, 0.502], ["V", "1a", 0.5019, 0.5004, -0.0003], ["V", "1a", 0.5124, 0.5006, 0.4781], ["O", "1a", 0.589, 0.5004, 0.259], ["F", "1a", 0.1208, 0.0021, 0.7541], ["F", "1a", 0.19, 0.3098, 0.4484], ["F", "1a", 0.1886, 0.6907, 0.0507], ["F", "1a", 0.307, 0.8102, 0.4453], ["F", "1a", 0.3135, 0.195, 0.0575], ["F", "1a", 0.3997, 0.4986, 0.7393], ["F", "1a", 0.6859, 0.8058, 0.9397], ["F", "1a", 0.6967, 0.1936, 0.5599], ["F", "1a", 0.8086, 0.6924, 0.5577], ["F", "1a", 0.8103, 0.3082, 0.9456], ["F", "1a", 0.8816, 0.9976, 0.2482]], "relaxed_in": "r²SCAN+U (U = 1 eV on V)", "starting_structure": "a calculated one from the Materials Project"}, "ground_state": {"method": "r²SCAN+U", "program": "dft", "energy_above_hull_meV_per_atom": 2, "magnetic_order": "ferromagnetic"}, "notes_on_the_results": {"notes": ["By Löwdin's projections, V1's d orbitals hold 3.05 electrons, and dxy + dx²−y² − (dxz + dyz)/2 − dz² is −0.67, with z along the axis of Vzz; V2's d orbitals hold 3.04 electrons, and dxy + dx²−y² − (dxz + dyz)/2 − dz² is −0.59, with z along the axis of Vzz; V3's d orbitals hold 3.06 electrons, and dxy + dx²−y² − (dxz + dyz)/2 − dz² is −0.67, with z along the axis of Vzz. These counts move charge from anions to cations, so they compare only between sites with like neighbours, and to about 0.03 electron. A positive imbalance makes Vzz more positive, but uneven p orbitals, which aren't counted, often outweigh it.", "The remaining notes are on the crystal's structure and ground state.", "The electrons with a U may settle in several states, and this is the lowest that a search found in this cell."]}, "run_times": {"this_property": ["r²SCAN+U single point with electric field gradients (16 atoms, 200 k-points, spin-polarised): 68 s on 16 vCPUs (AMD EPYC).", "r²SCAN+U single point (16 atoms, 200 k-points, spin-polarised): 91 s on 16 vCPUs (AMD EPYC).", "Together these used 42 vCPU-minutes."]}}